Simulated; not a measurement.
{"formula": "La2MgTiO6", "space_group": "P2_1/c", "property": "relaxed structure and ground state", "method": {"name": "rev-vdW-DF2", "program": "VASP 6.6.1", "in_general": "The crystal is relaxed with density functional theory in VASP, a plane-wave PAW code, using rev-vdW-DF2, a nonlocal van der Waals functional, with spin. DFT starts from a learned potential's guess (PET-MAD or PET-OMat) where that lies near the starting structure, and from the starting structure too where the guess goes far. A few collinear magnetic orders are tried wherever a moment survives, and the relaxation keeps the starting symmetry unless such an order lowers it. All this is at 0 K, for perfectly ordered crystals, without zero-point energy, spin–orbit coupling or a Hubbard U. VASP gives the energies, forces and stresses, and our own optimiser moves the atoms and the cell, with the stress corrected for the finite cutoff."}, "structure": {"cell": {"a": 5.558, "b": 5.601, "c": 9.622, "beta": 125.19}, "sites": [["La", "4e", 0.2561, 0.0356, 0.7494], ["Mg", "2a", 0, 0, 0], ["Ti", "2d", 0.5, 0, 0.5], ["O", "4e", 0.178, 0.0191, 0.2568], ["O", "4e", 0.2601, 0.705, 0.0408], ["O", "4e", 0.3384, 0.2178, 0.0427]], "relaxed_in": "rev-vdW-DF2", "starting_structure": "a measured one from the Crystallography Open Database", "before_relaxation": {"space_group": "P2_1/c", "cell": {"a": 5.547, "b": 5.562, "c": 9.603, "beta": 125.24}, "sites": [["La", "4e", 0.2562, 0.0296, 0.7504], ["Mg", "2a", 0, 0, 0], ["Ti", "2d", 0.5, 0, 0.5], ["O", "4e", 0.1819, 0.0136, 0.2556], ["O", "4e", 0.2623, 0.7013, 0.0328], ["O", "4e", 0.3345, 0.2379, 0.0552]]}}, "values": {"volume_Å3_per_atom": 12.24, "density_g_per_cm3": 6.05, "formation_energy_eV_per_atom": -3.475, "band_gap_eV": 3.22, "least_direct_gap_eV": 3.22, "magnetic_order": "none"}, "measured": ["Measured at an unlisted temperature: a = 5.547 Å, b = 5.562 Å, c = 9.603 Å and β = 125.24° (Lee et al., Journal of Materials Science. Letters 19, 131, 2000; COD 1521493). The relaxed volume is 1.2% larger. In the measured cell, the relaxed fractional coordinates put every atom within 0.18 Å of its measured place."], "notes_on_the_results": {"notes": ["Relaxed La₂MgTiO₆: space group P2_1/c, 20 atoms in the primitive cell, 12.24 Å³ per atom, 6.05 g/cm³", "Neighbours: La has 10 O (8 at 2.40 to 2.78 and 2 at 3.14 to 3.19 Å) [2 more O at 3.35 to 3.36 Å]. Mg has 6 O (4 at 2.07 and 2 at 2.08 Å) [MgO₆ octahedron]. Ti has 6 O (2 at 1.96 and 4 at 1.97 Å) [TiO₆ octahedron]. O1 has 1 Ti at 1.97 Å, 1 Mg at 2.07 Å and 4 La (2 at 2.40 to 2.54 and 2 at 3.14 to 3.19 Å). O2 has 1 Ti at 1.96 Å, 1 Mg at 2.08 Å and 3 La (1 at 2.43, 1 at 2.68 and 1 at 2.77 Å). O3 has 1 Ti at 1.97 Å, 1 Mg at 2.07 Å and 3 La (1 at 2.43, 1 at 2.67 and 1 at 2.78 Å). The shortest La–Mg distance is 3.26 Å, La–Ti 3.26 Å, La–La 3.89 Å and Mg–Ti 3.93 Å.", "Formation energy: −3.475 eV per atom, from double hcp La (space group P6_3/mmc), hcp Mg (space group P6_3/mmc), ω-Ti (space group P6/mmm; rev-vdW-DF2 puts this form 11 meV per atom lower than hcp Ti) and O₂ molecules.", "Magnetism: no moments survive from a start with parallel spins.", "Band gap (rev-vdW-DF2): 3.22 eV, direct, at Γ."]}, "run_times": {"this_calculation": ["VASP, rev-vdW-DF2 single point, 2 runs (20 atoms): 62 s (24 k-points, spin-polarised, light settings) and 4.8 min (90 k-points) on 32 vCPUs.", "The learned potential PET-OMat, finite-difference Hessian to precondition DFT's relaxation (20 atoms): 9 s on 4 vCPUs (AMD EPYC).", "VASP, rev-vdW-DF2 relaxation (20 atoms, 24 k-points, 3 steps): 4.9 min on 32 vCPUs (Intel Xeon).", "VASP, rev-vdW-DF2 single point with band energies (20 atoms, 36 k-points, bands at 106 k-points): 12 min on 32 vCPUs (Intel Xeon).", "Together these used 12 vCPU-hours."]}}